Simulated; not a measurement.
{"formula": "Ag7SnTe6", "space_group": "R3", "property": "electric field gradients and quadrupole couplings", "method": {"name": "r²SCAN+rVV10", "program": "dft", "known_error": "In our tests on 74 crystals, 83 quadrupole couplings of various elements lay typically 10% from the measured ones, and within 25% four times in five, though small ones can be far off."}, "notes": ["Spin–orbit coupling is left out, which can move the gradients at and beside Sn and Te. In our tests it moved some heavy elements' by next to nothing, and Bi's in Bi₂Se₃ by over half."], "caution": "Some of these results are doubtful; see the notes after them.", "structure": {"cell": {"a": 7.492, "c": 22.649}, "sites": [["Ag", "3a", 0, 0, 0], ["Ag", "9b", 0.0056, 0.322, 0.5322], ["Ag", "9b", 0.0084, 0.6805, 0.8018], ["Sn", "3a", 0, 0, 0.6665], ["Te", "9b", 0.0068, 0.6688, 0.9272], ["Te", "9b", 0.0045, 0.3311, 0.0735]], "relaxed_in": "r²SCAN+rVV10", "starting_structure": "a calculated one from the Alexandria database"}, "values": {"sites": null}, "ground_state": {"method": "r²SCAN+rVV10", "program": "dft", "energy_above_hull_meV_per_atom": 62, "magnetic_order": "none"}, "notes_on_the_results": {"notes": ["The gradients are for atoms at rest. Vzz is the tensor's principal value of largest size, in 10²¹ V/m², and η its asymmetry. A site's number counts its element's sites in the structure's order. None is given as a value, since a gradient at Ag didn't settle.", "The gradient at Ag1 didn't settle, since its Vzz of about −0.02 changes by 0.11 on a coarser mesh of k-points.", "At Ag2, Vzz = +3.84 towards a neighbouring Te and η = 0.43.", "At Ag3, Vzz = −4.29 towards a neighbouring Te and η = 0.40.", "By Löwdin's projections, Ag2's d orbitals hold 9.87 electrons, and dxy + dx²−y² − (dxz + dyz)/2 − dz² is −0.02, with z along the axis of Vzz; Ag3's d orbitals hold 9.86 electrons, and dxy + dx²−y² − (dxz + dyz)/2 − dz² is 0.00, with z along the axis of Vzz. These counts move charge from anions to cations, so they compare only between sites with like neighbours, and to about 0.03 electron. A positive imbalance makes Vzz more positive, but uneven p orbitals, which aren't counted, often outweigh it.", "Vzz at other sites: Sn +0.75, Te1 +14.5 (with η = 0.88, so of unsure sign), Te2 +14.8 (with η = 0.99, so of unsure sign).", "At another element's site that isn't called unsure, a coarser mesh of k-points may change the gradient by up to a quarter, or by 0.04 × 10²¹ V/m² where it is small."]}, "run_times": {"this_property": ["r²SCAN+rVV10 single point with electric field gradients, 2 runs (14 atoms): 50 s (245 k-points) and 59 s (648 k-points) on 16 vCPUs (Intel Xeon).", "r²SCAN+rVV10 single point (14 atoms, 245 k-points): 55 s on 16 vCPUs (Intel Xeon).", "Together these used 44 vCPU-minutes."]}}